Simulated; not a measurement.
{"material": "AuSn on AlGaN₂(000-1)", "family": "contacts to nitride semiconductors", "design": {"semiconductor": "AlGaN2", "face": "(000-1)", "contact": "AuSn"}, "name": "AuSn on AlGaN₂(000-1)", "semiconductor": "AlGaN2", "semiconductor_face": "(000-1)", "contact": "AuSn", "contact_structure": "relaxed from COD 1510301", "contact_space_group": "P6_3/mmc", "spin": "none, so any magnetic order is left out", "terminating_element": null, "segregated_element": null, "method": "Periodic cells of alternating semiconductor and contact, each with two interfaces and its own orientation of the contact, which takes the strain. The learned potential PET-MAD chose each cell's endings and arrangement. Our DFT code then relaxed all but the semiconductor's middle in r²SCAN (PAW, 480 eV). A barrier joins r²SCAN's Fermi level to the bulk's HSE06 band edges through the electrostatic potential in that middle, with spin–orbit coupling in the valence edge. It is the named face's, and the interface energy is the mean of that face's and the opposite one's. The interface energy is against the bulk semiconductor and the strained contact, whose strain energy is the learned potential's, at the chemical potentials given, which are in the middle of any range that is left free, and against the pure element for any added atoms. That with no reservoir has each cell at the potentials that favour it least, of those that the two crystals allow with the difference between the two mixed elements held as given. A relaxation has settled once its forces are under 0.12 eV/Å and the next step promises under 0.03 eV, or once they are under 0.35 eV/Å and two steps have gained under 0.03 eV.", "check_against_measurements": {"summary": "This method failed its comparison with measurements on such contacts. Against published electron barriers of 13 contacts on GaN and AlN, it was 1.16 eV off (root mean square), though studies of n-type and p-type layers differ by more than that among themselves. Within one study, the difference between two contacts was 1.00 eV off, which is worse than the 0.42 eV of predicting none. AlGaN₂, BN, most compounds and interface energies are unchecked. That comparison came before the search was made to favour stoichiometric faces, and a rerun of most of its cases was still worse than predicting none. The calculated gaps of GaN and AlN are 3.15 and 5.61 eV, against a measured 3.43 (Liu et al., MRS Proceedings) and 6.02 (Physical Review B 82, 075208, 2010). So these values are this method's, and aren't known to be a real contact's.", "properties": {}}, "notes": ["across this face the ordered alloy is a stack of pure planes, and each face is tried with only three of its four endings, so which parent compound's layer the contact meets, and a surplus of up to a plane, needn't be a preference", "on this polar face the barrier is rough, as the potential's slope in the semiconductor's middle is followed in a straight line to the face", "every interface is clean and at 0 K; the search lets the outer 3 to 4 Å of each crystal mix, which for a reactive metal can take up most or all of the contact, as that may be only 11 Å thick", "the search is short and can miss the lowest arrangement, and the barriers have no image lowering or band bending", "the k-mesh is shifted to leave out the zone's centre, so states at a band's very edge aren't sampled; a negative barrier means that the Fermi level lies in the band, and its size is rough", "VASP supplied the band edges' small steps from the k-mesh to the true extrema, and the spin–orbit shift", "the two mixed elements' chemical potentials differ as the energies of formation of AlN and GaN do, or as nearly as the contact allows", "in choosing the cells, any more or less N than a stoichiometric face has was priced at whichever end of the semiconductor's range of chemical potentials favours it least", "AlGaN₂ is an ordered crystal, which stands for the alloy with equal parts", "the search could add or remove outer atoms, so the element that meets the contact needn't be the one that usually ends this face"], "electron_barrier_eV": 2.13, "hole_barrier_eV": 2.06, "hse06_band_gap_eV": 4.18, "interface_energy_J_per_m2": 1.87, "interface_energy_with_no_reservoir_J_per_m2": 1.91, "values_are": "means over the cells", "cells_without_a_result": 0, "barrier_standard_error_eV": 0.19, "barrier_standard_error_is": "from the 0.27 eV by which such a contact's cells usually scatter", "chemical_potentials_against_the_elements_eV": {"Al": -2.6, "Ga": -0.65, "N": -0.65, "Au": -0.19, "Sn": -0.19}, "cells": [{"contact_face": "(0001)", "contact_strains_percent": [-4.5, -4.5], "area_angstrom2": 60.0, "formula": "Al35Au21Ga28N63Sn24", "electron_barrier_eV": 2.19, "hole_barrier_eV": 2.0, "interface_energy_J_per_m2": 1.82, "rough_electron_barrier_at_the_opposite_face_eV": 0.52, "k_mesh": [4, 4, 1], "largest_force_eV_per_angstrom": 0.118, "relaxation_settled": true, "thickest_mixed_layer_angstrom": 0.0, "contact_atoms": 45, "contact_atoms_over_3.6_angstrom_from_the_semiconductors": 32, "structure_from_the_learned_potential": {"lattice_angstrom": [[6.291, 5.448, 0.0], [-7.864, 2.724, 0.0], [2.046, -2.085, 40.615]], "species": ["Sn", "Sn", "Sn", "Sn", "Au", "Au", "Au", "Au", "Sn", "Sn", "Sn", "Sn", "Al", "Al", "Al", "Al", "N", "N", "N", "N", "N", "N", "N", "Al", "Al", "Al", "Ga", "Ga", "Ga", "Ga", "N", "N", "Ga", "N", "Ga", "N", "N", "N", "N", "Ga", "Al", "Al", "Al", "Al", "Al", "Al", "Al", "N", "N", "N", "N", "N", "N", "N", "Ga", "Ga", "Ga", "Ga", "Ga", "Ga", "Ga", "N", "N", "N", "N", "N", "N", "N", "Al", "Al", "Al", "Al", "Al", "Al", "Al", "N", "N", "N", "N", "N", "N", "N", "Ga", "Ga", "Ga", "Ga", "Ga", "Ga", "Ga", "N", "N", "N", "N", "N", "N", "N", "Al", "Al", "Al", "Al", "Al", "Al", "Al", "N", "N", "N", "N", "N", "N", "N", "Ga", "Ga", "Ga", "Ga", "Ga", "Ga", "Ga", "N", "N", "N", "N", "N", "N", "N", "Al", "Al", "Al", "Al", "Al", "Al", "Al", "N", "N", "N", "N", "N", "N", "N", "Sn", "Sn", "Sn", "Au", "Sn", "Au", "Au", "Au", "Au", "Sn", "Sn", "Sn", "Sn", "Au", "Au", "Au", "Au", "Sn", "Sn", "Sn", "Sn", "Au", "Au", "Au", "Au", "Sn", "Sn", "Sn", "Sn", "Au", "Au", "Au", "Au"], "cartesian_positions_angstrom": [[-5.807, 2.178, -15.761], [1.28, 3.498, -16.204], [-1.934, 0.734, -16.297], [-2.508, 4.602, -15.685], [0.142, 1.504, -14.69], [3.731, 3.866, -14.776], [-4.545, 2.616, -13.164], [-0.224, 5.528, -13.055], [-1.634, 3.09, -13.262], [-2.069, 7.522, -13.163], [-5.689, 5.03, -13.1], [2.523, 5.497, -13.039], [-1.565, 2.732, -10.487], [1.592, 2.724, -10.464], [-1.603, 8.151, -10.465], [3.148, 5.451, -10.443], [-3.156, 3.619, -9.92], [-1.575, 0.924, -9.909], [0.014, 3.637, -9.937], [3.152, 3.637, -9.864], [-6.3, 3.61, -9.951], [1.554, 6.373, -9.921], [-1.552, 6.339, -9.879], [-3.139, 5.445, -10.108], [-4.722, 2.726, -10.578], [0.007, 5.443, -10.522], [-1.569, 0.911, -7.919], [3.123, 3.649, -7.86], [-6.289, 3.627, -7.946], [0.001, 3.635, -7.934], [-3.141, 5.442, -7.318], [-4.732, 2.721, -7.282], [-1.536, 6.362, -7.869], [0.018, 5.437, -7.274], [1.565, 6.365, -7.937], [-1.564, 2.724, -7.288], [0.004, 0.008, -7.286], [1.561, 2.713, -7.29], [3.141, 5.468, -7.284], [-3.153, 3.595, -7.889], [-4.723, 2.723, -5.367], [-3.143, 5.446, -5.375], [-1.568, 2.725, -5.369], [0.009, 5.445, -5.362], [0.003, 0.005, -5.368], [1.568, 2.718, -5.37], [3.145, 5.456, -5.367], [-6.291, 3.632, -4.82], [3.145, 3.631, -4.838], [-3.146, 3.632, -4.832], [-1.572, 6.356, -4.833], [-1.572, 0.909, -4.825], [0.001, 3.63, -4.821], [1.573, 6.358, -4.818], [-6.291, 3.632, -2.846], [3.145, 3.632, -2.846], [-3.145, 3.632, -2.846], [-1.573, 6.356, -2.846], [-1.573, 0.908, -2.846], [0.0, 3.632, -2.846], [1.573, 6.356, -2.846], [-4.718, 2.724, -2.178], [-3.145, 5.448, -2.178], [-1.573, 2.724, -2.178], [0.0, 5.448, -2.178], [0.0, 0.0, -2.178], [1.573, 2.724, -2.178], [3.145, 5.448, -2.178], [-4.718, 2.724, -0.286], [-3.145, 5.448, -0.286], [-1.573, 2.724, -0.286], [0.0, 5.448, -0.286], [0.0, 0.0, -0.286], [1.573, 2.724, -0.286], [3.145, 5.448, -0.286], [-6.291, 3.632, 0.286], [3.145, 3.632, 0.286], [-3.145, 3.632, 0.286], [-1.573, 6.356, 0.286], [-1.573, 0.908, 0.286], [0.0, 3.632, 0.286], [1.573, 6.356, 0.286], [-6.291, 3.632, 2.252], [3.145, 3.632, 2.252], [-3.145, 3.632, 2.252], [-1.573, 6.356, 2.252], [-1.573, 0.908, 2.252], [0.0, 3.632, 2.252], [1.573, 6.356, 2.252], [-4.718, 2.724, 2.919], [-3.145, 5.448, 2.919], [-1.573, 2.724, 2.919], [0.0, 5.448, 2.919], [0.0, 0.0, 2.919], [1.573, 2.724, 2.919], [3.145, 5.448, 2.919], [-4.718, 2.724, 4.81], [-3.144, 5.447, 4.809], [-1.571, 2.725, 4.811], [-0.0, 5.448, 4.808], [0.001, 0.002, 4.812], [1.574, 2.725, 4.812], [3.148, 5.449, 4.813], [-6.289, 3.632, 5.388], [3.148, 3.63, 5.387], [-3.146, 3.631, 5.391], [-1.572, 6.354, 5.389], [-1.571, 0.912, 5.39], [-0.0, 3.634, 5.394], [1.569, 6.355, 5.387], [1.568, 6.353, 7.341], [-1.572, 6.356, 7.344], [-3.145, 3.632, 7.349], [-0.001, 3.636, 7.355], [-1.569, 0.92, 7.35], [-6.291, 3.633, 7.345], [3.147, 3.626, 7.343], [3.144, 5.447, 7.985], [-1.572, 8.168, 8.004], [1.571, 2.725, 8.016], [-4.718, 2.718, 8.018], [-3.138, 5.447, 8.026], [-1.576, 2.74, 8.035], [-0.004, 5.452, 8.043], [3.187, 5.431, 9.859], [0.006, 0.031, 9.892], [-4.746, 2.715, 9.901], [1.596, 2.706, 9.908], [-0.004, 5.448, 9.932], [-3.151, 5.464, 9.914], [-1.583, 2.721, 9.932], [-1.57, 0.915, 10.406], [3.151, 3.635, 10.45], [-6.293, 3.625, 10.462], [1.598, 6.332, 10.478], [0.005, 3.632, 10.504], [-3.181, 3.635, 10.505], [-1.571, 6.373, 10.522], [1.932, 5.989, 12.561], [0.262, 3.431, 12.631], [-3.644, 3.741, 12.61], [-1.65, 1.104, 12.666], [-1.734, 6.78, 12.651], [-6.509, 3.685, 12.809], [3.258, 3.606, 12.761], [-1.625, 4.522, 14.206], [-5.156, 1.978, 14.612], [-2.414, 1.914, 15.183], [3.931, 3.539, 15.463], [0.945, 1.057, 15.672], [0.232, 5.161, 16.054], [-2.379, 4.372, 16.941], [1.763, 3.216, 17.092], [-5.366, 2.003, 17.367], [-1.346, 0.199, 16.98], [-0.678, 2.713, 18.543], [-4.524, 4.195, 18.708], [2.61, 5.48, 18.62], [-1.457, 6.701, 18.672], [-2.184, 4.521, 20.157], [1.71, 3.238, 20.09], [-5.348, 1.828, 20.165], [-1.334, 0.471, 20.096], [0.218, 4.944, 21.642], [-3.846, 6.454, 21.627], [-2.932, 2.217, 21.588], [-6.925, 3.758, 21.656], [-2.184, 4.495, 22.996], [1.7, 3.324, 23.406], [-5.279, 1.792, 23.027], [-1.49, 0.548, 23.262]]}, "structure_relaxed_in_r2scan": {"lattice_angstrom": [[6.291, 5.448, 0.0], [-7.864, 2.724, 0.0], [2.063, -2.045, 40.655]], "species": ["Sn", "Sn", "Sn", "Sn", "Au", "Au", "Au", "Au", "Sn", "Sn", "Sn", "Sn", "Al", "Al", "Al", "Al", "N", "N", "N", "N", "N", "N", "N", "Al", "Al", "Al", "Ga", "Ga", "Ga", "Ga", "N", "N", "Ga", "N", "Ga", "N", "N", "N", "N", "Ga", "Al", "Al", "Al", "Al", "Al", "Al", "Al", "N", "N", "N", "N", "N", "N", "N", "Ga", "Ga", "Ga", "Ga", "Ga", "Ga", "Ga", "N", "N", "N", "N", "N", "N", "N", "Al", "Al", "Al", "Al", "Al", "Al", "Al", "N", "N", "N", "N", "N", "N", "N", "Ga", "Ga", "Ga", "Ga", "Ga", "Ga", "Ga", "N", "N", "N", "N", "N", "N", "N", "Al", "Al", "Al", "Al", "Al", "Al", "Al", "N", "N", "N", "N", "N", "N", "N", "Ga", "Ga", "Ga", "Ga", "Ga", "Ga", "Ga", "N", "N", "N", "N", "N", "N", "N", "Al", "Al", "Al", "Al", "Al", "Al", "Al", "N", "N", "N", "N", "N", "N", "N", "Sn", "Sn", "Sn", "Au", "Sn", "Au", "Au", "Au", "Au", "Sn", "Sn", "Sn", "Sn", "Au", "Au", "Au", "Au", "Sn", "Sn", "Sn", "Sn", "Au", "Au", "Au", "Au", "Sn", "Sn", "Sn", "Sn", "Au", "Au", "Au", "Au"], "cartesian_positions_angstrom": [[-5.885, 2.094, -15.705], [1.294, 3.478, -16.245], [-2.021, 0.731, -16.244], [-2.553, 4.576, -15.76], [0.114, 1.523, -14.742], [3.718, 3.833, -14.784], [-4.49, 2.634, -13.122], [-0.257, 5.586, -13.011], [-1.573, 3.086, -13.263], [-2.102, 7.562, -13.182], [-5.725, 5.034, -13.141], [2.492, 5.451, -13.055], [-1.553, 2.726, -10.524], [1.588, 2.722, -10.507], [-1.615, 8.158, -10.514], [3.141, 5.455, -10.475], [-3.144, 3.629, -9.93], [-1.582, 0.924, -9.901], [0.02, 3.634, -9.925], [3.155, 3.632, -9.876], [-6.306, 3.614, -9.951], [1.558, 6.376, -9.906], [-1.556, 6.348, -9.877], [-3.134, 5.454, -10.217], [-4.722, 2.725, -10.58], [0.011, 5.443, -10.523], [-1.572, 0.913, -7.936], [3.131, 3.642, -7.891], [-6.293, 3.625, -7.968], [0.005, 3.633, -7.948], [-3.141, 5.443, -7.296], [-4.725, 2.728, -7.281], [-1.547, 6.363, -7.896], [0.013, 5.441, -7.271], [1.566, 6.366, -7.947], [-1.567, 2.728, -7.282], [0.002, 0.008, -7.278], [1.566, 2.712, -7.285], [3.141, 5.46, -7.278], [-3.147, 3.609, -7.922], [-4.721, 2.725, -5.378], [-3.144, 5.446, -5.38], [-1.57, 2.725, -5.378], [0.006, 5.445, -5.372], [0.002, 0.004, -5.376], [1.57, 2.719, -5.38], [3.145, 5.454, -5.376], [-6.291, 3.632, -4.814], [3.146, 3.632, -4.824], [-3.145, 3.632, -4.82], [-1.572, 6.356, -4.821], [-1.572, 0.91, -4.816], [0.002, 3.63, -4.815], [1.573, 6.359, -4.814], [-6.291, 3.632, -2.846], [3.145, 3.632, -2.846], [-3.145, 3.632, -2.846], [-1.573, 6.356, -2.846], [-1.573, 0.908, -2.846], [0.0, 3.632, -2.846], [1.573, 6.356, -2.846], [-4.718, 2.724, -2.178], [-3.145, 5.448, -2.178], [-1.573, 2.724, -2.178], [0.0, 5.448, -2.178], [0.0, 0.0, -2.178], [1.573, 2.724, -2.178], [3.145, 5.448, -2.178], [-4.718, 2.724, -0.286], [-3.145, 5.448, -0.286], [-1.573, 2.724, -0.286], [0.0, 5.448, -0.286], [0.0, 0.0, -0.286], [1.573, 2.724, -0.286], [3.145, 5.448, -0.286], [-6.291, 3.632, 0.286], [3.145, 3.632, 0.286], [-3.145, 3.632, 0.286], [-1.573, 6.356, 0.286], [-1.573, 0.908, 0.286], [0.0, 3.632, 0.286], [1.573, 6.356, 0.286], [-6.291, 3.632, 2.252], [3.145, 3.632, 2.252], [-3.145, 3.632, 2.252], [-1.573, 6.356, 2.252], [-1.573, 0.908, 2.252], [0.0, 3.632, 2.252], [1.573, 6.356, 2.252], [-4.718, 2.724, 2.919], [-3.145, 5.448, 2.919], [-1.573, 2.724, 2.919], [0.0, 5.448, 2.919], [0.0, 0.0, 2.919], [1.573, 2.724, 2.919], [3.145, 5.448, 2.919], [-4.718, 2.722, 4.816], [-3.145, 5.445, 4.816], [-1.572, 2.723, 4.817], [-0.0, 5.446, 4.813], [0.0, -0.001, 4.818], [1.573, 2.723, 4.818], [3.147, 5.447, 4.821], [-6.289, 3.63, 5.38], [3.147, 3.627, 5.38], [-3.146, 3.629, 5.384], [-1.571, 6.351, 5.382], [-1.57, 0.91, 5.383], [0.0, 3.634, 5.386], [1.568, 6.354, 5.381], [1.566, 6.349, 7.345], [-1.569, 6.349, 7.346], [-3.143, 3.628, 7.35], [-0.001, 3.633, 7.355], [-1.568, 0.914, 7.355], [-6.291, 3.626, 7.348], [3.146, 3.622, 7.348], [3.142, 5.444, 7.968], [-1.57, 8.16, 7.991], [1.567, 2.718, 8.0], [-4.716, 2.714, 8.002], [-3.137, 5.443, 8.006], [-1.572, 2.735, 8.017], [-0.002, 5.445, 8.036], [3.18, 5.426, 9.856], [0.004, 0.021, 9.893], [-4.744, 2.713, 9.897], [1.59, 2.7, 9.905], [-0.008, 5.436, 9.939], [-3.157, 5.462, 9.905], [-1.581, 2.71, 9.927], [-1.571, 0.904, 10.369], [3.143, 3.629, 10.4], [-6.292, 3.616, 10.434], [1.595, 6.333, 10.462], [-0.001, 3.618, 10.511], [-3.17, 3.638, 10.472], [-1.574, 6.364, 10.512], [1.88, 5.989, 12.574], [0.28, 3.394, 12.666], [-3.58, 3.702, 12.6], [-1.7, 1.06, 12.628], [-1.745, 6.721, 12.666], [-6.47, 3.627, 12.771], [3.286, 3.574, 12.711], [-1.598, 4.484, 14.278], [-5.25, 1.891, 14.659], [-2.448, 1.886, 15.11], [3.986, 3.618, 15.422], [0.987, 1.064, 15.689], [0.265, 5.104, 16.122], [-2.355, 4.547, 17.044], [1.872, 3.196, 17.107], [-5.411, 1.98, 17.431], [-1.325, 0.311, 16.995], [-0.701, 2.709, 18.568], [-4.543, 4.153, 18.752], [2.617, 5.523, 18.642], [-1.502, 6.807, 18.779], [-2.233, 4.532, 20.164], [1.705, 3.247, 20.033], [-5.378, 1.829, 20.251], [-1.373, 0.53, 20.214], [0.217, 4.913, 21.611], [-3.862, 6.444, 21.639], [-2.974, 2.27, 21.635], [-6.91, 3.794, 21.665], [-2.129, 4.521, 23.024], [1.712, 3.318, 23.387], [-5.301, 1.738, 23.104], [-1.556, 0.555, 23.293]]}}, {"contact_face": "(10-10)", "contact_strains_percent": [-2.9, -3.7], "area_angstrom2": 68.5, "formula": "Al40Au25Ga32N72Sn25", "electron_barrier_eV": 2.07, "hole_barrier_eV": 2.12, "interface_energy_J_per_m2": 1.93, "rough_electron_barrier_at_the_opposite_face_eV": 1.18, "k_mesh": [6, 2, 1], "largest_force_eV_per_angstrom": 0.09, "relaxation_settled": true, "thickest_mixed_layer_angstrom": 0.0, "contact_atoms": 50, "contact_atoms_over_3.6_angstrom_from_the_semiconductors": 36, "structure_from_the_learned_potential": {"lattice_angstrom": [[4.718, 2.724, 0.0], [-6.291, 10.896, 0.0], [-0.325, 1.564, 39.748]], "species": ["Sn", "Sn", "Sn", "Sn", "Sn", "Sn", "Au", "Au", "Au", "Au", "Au", "Sn", "Al", "Al", "Al", "Al", "Al", "N", "N", "N", "N", "N", "N", "N", "N", "Al", "Al", "Al", "Ga", "Ga", "Ga", "Ga", "Ga", "Ga", "N", "N", "N", "Ga", "N", "N", "N", "N", "N", "Ga", "Al", "Al", "Al", "Al", "Al", "Al", "Al", "Al", "N", "N", "N", "N", "N", "N", "N", "N", "Ga", "Ga", "Ga", "Ga", "Ga", "Ga", "Ga", "Ga", "N", "N", "N", "N", "N", "N", "N", "N", "Al", "Al", "Al", "Al", "Al", "Al", "Al", "Al", "N", "N", "N", "N", "N", "N", "N", "N", "Ga", "Ga", "Ga", "Ga", "Ga", "Ga", "Ga", "Ga", "N", "N", "N", "N", "N", "N", "N", "N", "Al", "Al", "Al", "Al", "Al", "Al", "Al", "Al", "N", "N", "N", "N", "N", "N", "N", "N", "Ga", "Ga", "Ga", "Ga", "Ga", "Ga", "Ga", "Ga", "N", "N", "N", "N", "N", "N", "N", "N", "Al", "Al", "Al", "Al", "Al", "Al", "Al", "Al", "N", "N", "N", "N", "N", "N", "N", "N", "Au", "Sn", "Sn", "Sn", "Sn", "Sn", "Au", "Sn", "Au", "Au", "Au", "Au", "Au", "Au", "Sn", "Sn", "Sn", "Sn", "Sn", "Sn", "Au", "Au", "Au", "Au", "Au", "Au", "Sn", "Sn", "Sn", "Sn", "Sn", "Sn", "Au", "Au", "Au", "Au", "Au", "Au"], "cartesian_positions_angstrom": [[-0.953, 4.698, -15.492], [-2.924, 8.276, -15.61], [-4.995, 12.005, -15.45], [0.282, 8.191, -14.426], [-1.48, 10.958, -14.077], [2.485, 4.34, -14.03], [-1.496, 14.074, -13.02], [0.128, 5.568, -13.011], [-3.769, 12.584, -12.808], [2.458, 6.993, -12.751], [-4.032, 9.592, -12.69], [-2.281, 7.32, -12.934], [0.011, 5.437, -10.468], [3.115, 5.519, -10.497], [-1.604, 13.625, -10.517], [-3.196, 10.891, -10.51], [-4.677, 8.243, -10.498], [-1.549, 6.339, -9.853], [3.127, 3.679, -9.97], [0.033, 9.102, -10.048], [-1.596, 11.79, -9.975], [-4.748, 11.78, -9.869], [0.03, 3.602, -9.976], [-3.117, 9.096, -9.839], [1.55, 6.35, -9.83], [1.605, 2.671, -10.503], [-1.572, 8.158, -10.371], [-3.088, 5.409, -10.475], [-1.584, 11.802, -7.947], [0.01, 3.618, -7.937], [3.14, 3.642, -7.943], [1.57, 6.35, -7.872], [-3.142, 9.091, -7.876], [-4.726, 11.796, -7.902], [-1.552, 8.175, -7.294], [-3.153, 5.455, -7.28], [1.579, 2.724, -7.296], [0.014, 9.09, -7.94], [-1.589, 13.613, -7.301], [-3.144, 10.906, -7.274], [3.157, 5.446, -7.287], [0.004, 5.423, -7.269], [-0.009, 10.896, -7.302], [-1.561, 6.343, -7.88], [-0.004, 10.896, -5.376], [-3.144, 10.901, -5.367], [1.57, 8.175, -5.365], [-1.564, 8.174, -5.371], [3.154, 5.444, -5.371], [0.003, 5.438, -5.362], [-0.005, -0.003, -5.38], [1.576, 2.724, -5.377], [-1.571, 11.804, -4.82], [-4.722, 11.802, -4.827], [0.0, 9.083, -4.819], [-3.144, 9.077, -4.83], [1.576, 6.355, -4.825], [-1.571, 6.356, -4.824], [3.146, 3.63, -4.822], [0.004, 3.626, -4.817], [-1.573, 11.804, -2.846], [-4.718, 11.804, -2.846], [0.0, 9.08, -2.846], [-3.145, 9.08, -2.846], [1.573, 6.356, -2.846], [-1.573, 6.356, -2.846], [3.145, 3.632, -2.846], [0.0, 3.632, -2.846], [0.0, 10.896, -2.178], [-3.145, 10.896, -2.178], [1.573, 8.172, -2.178], [-1.573, 8.172, -2.178], [3.145, 5.448, -2.178], [0.0, 5.448, -2.178], [0.0, 0.0, -2.178], [1.573, 2.724, -2.178], [0.0, 10.896, -0.286], [-3.145, 10.896, -0.286], [1.573, 8.172, -0.286], [-1.573, 8.172, -0.286], [3.145, 5.448, -0.286], [0.0, 5.448, -0.286], [0.0, 0.0, -0.286], [1.573, 2.724, -0.286], [-1.573, 11.804, 0.286], [-4.718, 11.804, 0.286], [0.0, 9.08, 0.286], [-3.145, 9.08, 0.286], [1.573, 6.356, 0.286], [-1.573, 6.356, 0.286], [3.145, 3.632, 0.286], [0.0, 3.632, 0.286], [-1.573, 11.804, 2.252], [-4.718, 11.804, 2.252], [0.0, 9.08, 2.252], [-3.145, 9.08, 2.252], [1.573, 6.356, 2.252], [-1.573, 6.356, 2.252], [3.145, 3.632, 2.252], [0.0, 3.632, 2.252], [0.0, 10.896, 2.919], [-3.145, 10.896, 2.919], [1.573, 8.172, 2.919], [-1.573, 8.172, 2.919], [3.145, 5.448, 2.919], [0.0, 5.448, 2.919], [0.0, 0.0, 2.919], [1.573, 2.724, 2.919], [0.002, 10.896, 4.808], [-3.144, 10.898, 4.809], [1.574, 8.171, 4.811], [-1.571, 8.171, 4.808], [3.146, 5.448, 4.809], [0.001, 5.448, 4.811], [0.002, 0.002, 4.81], [1.574, 2.725, 4.81], [-1.57, 11.804, 5.384], [-4.718, 11.807, 5.388], [0.0, 9.077, 5.391], [-3.143, 9.078, 5.384], [1.573, 6.354, 5.396], [-1.572, 6.355, 5.396], [3.145, 3.634, 5.389], [-0.002, 3.632, 5.393], [-3.142, 9.083, 7.336], [3.146, 3.634, 7.345], [-0.002, 3.633, 7.349], [0.0, 9.078, 7.346], [1.575, 6.35, 7.353], [-1.572, 6.357, 7.353], [-1.571, 11.807, 7.341], [1.571, 0.913, 7.347], [-3.145, 10.895, 7.999], [4.715, 2.727, 8.006], [-4.711, 8.171, 8.006], [1.571, 2.736, 8.018], [1.572, 8.167, 8.023], [-1.574, 8.174, 8.029], [-0.001, 5.447, 8.034], [-1.571, 2.724, 8.038], [-3.145, 10.923, 9.888], [-6.276, 10.888, 9.9], [-4.724, 8.191, 9.888], [1.577, 2.716, 9.906], [1.573, 8.159, 9.902], [-1.583, 8.185, 9.916], [0.004, 5.442, 9.918], [-1.567, 2.713, 9.928], [1.57, 0.915, 10.42], [-1.571, 11.802, 10.427], [0.0, 9.084, 10.474], [-1.577, 6.365, 10.484], [-3.15, 9.096, 10.493], [3.152, 3.615, 10.494], [1.575, 6.347, 10.507], [-0.002, 3.631, 10.524], [1.513, 0.948, 12.652], [0.161, 9.263, 12.629], [-3.366, 9.441, 12.641], [-1.563, 6.206, 12.667], [3.281, 3.471, 12.676], [0.138, 3.468, 12.735], [-1.522, 11.742, 12.649], [1.575, 6.24, 12.754], [-1.571, 8.307, 14.527], [-5.542, 11.173, 15.242], [-1.148, 3.839, 15.288], [-3.2, 12.564, 14.988], [-0.715, 10.964, 15.155], [0.804, 6.953, 15.546], [-3.258, 9.769, 16.338], [1.007, 2.79, 16.519], [-1.742, 6.313, 16.445], [-1.988, 13.122, 17.6], [2.243, 5.715, 17.622], [0.102, 9.531, 17.402], [2.172, 3.281, 19.146], [-0.066, 7.031, 18.74], [-2.162, 10.59, 18.879], [-0.21, 1.976, 19.024], [-2.274, 5.408, 19.15], [-4.497, 9.204, 19.014], [-4.356, 11.656, 20.451], [-0.007, 4.509, 20.46], [-2.262, 8.04, 20.242], [3.354, 4.045, 21.64], [1.162, 7.523, 21.511], [-1.001, 11.258, 21.474], [1.09, 5.17, 23.09], [-1.074, 8.701, 22.716], [-3.168, 12.42, 22.925], [-1.283, 3.794, 22.966], [-3.45, 7.354, 22.777], [-5.535, 11.003, 23.086]]}, "structure_relaxed_in_r2scan": {"lattice_angstrom": [[4.718, 2.724, 0.0], [-6.291, 10.896, 0.0], [-0.338, 1.48, 39.729]], "species": ["Sn", "Sn", "Sn", "Sn", "Sn", "Sn", "Au", "Au", "Au", "Au", "Au", "Sn", "Al", "Al", "Al", "Al", "Al", "N", "N", "N", "N", "N", "N", "N", "N", "Al", "Al", "Al", "Ga", "Ga", "Ga", "Ga", "Ga", "Ga", "N", "N", "N", "Ga", "N", "N", "N", "N", "N", "Ga", "Al", "Al", "Al", "Al", "Al", "Al", "Al", "Al", "N", "N", "N", "N", "N", "N", "N", "N", "Ga", "Ga", "Ga", "Ga", "Ga", "Ga", "Ga", "Ga", "N", "N", "N", "N", "N", "N", "N", "N", "Al", "Al", "Al", "Al", "Al", "Al", "Al", "Al", "N", "N", "N", "N", "N", "N", "N", "N", "Ga", "Ga", "Ga", "Ga", "Ga", "Ga", "Ga", "Ga", "N", "N", "N", "N", "N", "N", "N", "N", "Al", "Al", "Al", "Al", "Al", "Al", "Al", "Al", "N", "N", "N", "N", "N", "N", "N", "N", "Ga", "Ga", "Ga", "Ga", "Ga", "Ga", "Ga", "Ga", "N", "N", "N", "N", "N", "N", "N", "N", "Al", "Al", "Al", "Al", "Al", "Al", "Al", "Al", "N", "N", "N", "N", "N", "N", "N", "N", "Au", "Sn", "Sn", "Sn", "Sn", "Sn", "Au", "Sn", "Au", "Au", "Au", "Au", "Au", "Au", "Sn", "Sn", "Sn", "Sn", "Sn", "Sn", "Au", "Au", "Au", "Au", "Au", "Au", "Sn", "Sn", "Sn", "Sn", "Sn", "Sn", "Au", "Au", "Au", "Au", "Au", "Au"], "cartesian_positions_angstrom": [[-0.951, 4.728, -15.438], [-2.881, 8.403, -15.606], [-4.931, 12.103, -15.444], [0.255, 8.274, -14.37], [-1.577, 11.104, -14.174], [2.543, 4.431, -14.151], [-1.486, 14.197, -13.029], [0.222, 5.658, -13.027], [-3.723, 12.646, -12.802], [2.566, 7.023, -12.695], [-4.122, 9.608, -12.676], [-2.348, 7.367, -12.907], [-0.006, 5.43, -10.501], [3.101, 5.522, -10.5], [-1.61, 13.624, -10.552], [-3.204, 10.889, -10.518], [-4.676, 8.237, -10.516], [-1.549, 6.331, -9.837], [3.116, 3.675, -9.969], [0.027, 9.093, -10.022], [-1.598, 11.789, -9.975], [-4.755, 11.768, -9.862], [0.026, 3.595, -9.972], [-3.116, 9.092, -9.832], [1.533, 6.346, -9.823], [1.598, 2.65, -10.537], [-1.582, 8.143, -10.39], [-3.084, 5.403, -10.49], [-1.587, 11.8, -7.971], [0.011, 3.614, -7.963], [3.135, 3.641, -7.97], [1.562, 6.346, -7.888], [-3.141, 9.088, -7.891], [-4.73, 11.792, -7.921], [-1.551, 8.173, -7.281], [-3.157, 5.454, -7.269], [1.577, 2.722, -7.289], [0.013, 9.086, -7.967], [-1.595, 13.61, -7.294], [-3.144, 10.904, -7.266], [3.157, 5.444, -7.282], [0.001, 5.414, -7.255], [-0.013, 10.893, -7.297], [-1.56, 6.337, -7.892], [-0.007, 10.894, -5.386], [-3.145, 10.9, -5.374], [1.568, 8.174, -5.371], [-1.565, 8.173, -5.378], [3.152, 5.442, -5.381], [0.001, 5.433, -5.366], [-0.008, -0.005, -5.389], [1.574, 2.723, -5.386], [-1.572, 11.803, -4.812], [-4.724, 11.801, -4.818], [-0.0, 9.083, -4.808], [-3.146, 9.076, -4.821], [1.575, 6.353, -4.815], [-1.572, 6.354, -4.813], [3.143, 3.629, -4.814], [0.002, 3.622, -4.806], [-1.573, 11.804, -2.846], [-4.718, 11.804, -2.846], [0.0, 9.08, -2.846], [-3.145, 9.08, -2.846], [1.573, 6.356, -2.846], [-1.573, 6.356, -2.846], [3.145, 3.632, -2.846], [0.0, 3.632, -2.846], [0.0, 10.896, -2.178], [-3.145, 10.896, -2.178], [1.573, 8.172, -2.178], [-1.573, 8.172, -2.178], [3.145, 5.448, -2.178], [0.0, 5.448, -2.178], [0.0, 0.0, -2.178], [1.573, 2.724, -2.178], [0.0, 10.896, -0.286], [-3.145, 10.896, -0.286], [1.573, 8.172, -0.286], [-1.573, 8.172, -0.286], [3.145, 5.448, -0.286], [0.0, 5.448, -0.286], [0.0, 0.0, -0.286], [1.573, 2.724, -0.286], [-1.573, 11.804, 0.286], [-4.718, 11.804, 0.286], [0.0, 9.08, 0.286], [-3.145, 9.08, 0.286], [1.573, 6.356, 0.286], [-1.573, 6.356, 0.286], [3.145, 3.632, 0.286], [0.0, 3.632, 0.286], [-1.573, 11.804, 2.252], [-4.718, 11.804, 2.252], [0.0, 9.08, 2.252], [-3.145, 9.08, 2.252], [1.573, 6.356, 2.252], [-1.573, 6.356, 2.252], [3.145, 3.632, 2.252], [0.0, 3.632, 2.252], [0.0, 10.896, 2.919], [-3.145, 10.896, 2.919], [1.573, 8.172, 2.919], [-1.573, 8.172, 2.919], [3.145, 5.448, 2.919], [0.0, 5.448, 2.919], [0.0, 0.0, 2.919], [1.573, 2.724, 2.919], [0.002, 10.894, 4.813], [-3.144, 10.897, 4.814], [1.574, 8.171, 4.817], [-1.571, 8.17, 4.813], [3.146, 5.449, 4.814], [0.0, 5.449, 4.817], [0.002, 0.001, 4.814], [1.573, 2.725, 4.814], [-1.568, 11.803, 5.377], [-4.716, 11.808, 5.38], [0.002, 9.076, 5.388], [-3.141, 9.077, 5.378], [1.573, 6.355, 5.394], [-1.572, 6.355, 5.396], [3.145, 3.636, 5.381], [-0.002, 3.634, 5.388], [-3.138, 9.08, 7.339], [3.148, 3.634, 7.344], [-0.0, 3.634, 7.352], [0.003, 9.076, 7.352], [1.576, 6.35, 7.36], [-1.571, 6.358, 7.363], [-1.567, 11.804, 7.341], [1.573, 0.914, 7.348], [-3.142, 10.893, 7.981], [4.716, 2.725, 7.986], [-4.706, 8.168, 7.994], [1.573, 2.737, 8.003], [1.574, 8.167, 8.023], [-1.571, 8.174, 8.026], [0.001, 5.447, 8.028], [-1.568, 2.723, 8.026], [-3.143, 10.923, 9.88], [-6.272, 10.886, 9.889], [-4.722, 8.191, 9.886], [1.58, 2.712, 9.903], [1.574, 8.16, 9.915], [-1.582, 8.19, 9.927], [0.007, 5.441, 9.924], [-1.561, 2.708, 9.925], [1.572, 0.911, 10.38], [-1.568, 11.801, 10.39], [0.002, 9.09, 10.477], [-1.574, 6.367, 10.481], [-3.151, 9.103, 10.479], [3.159, 3.609, 10.477], [1.584, 6.343, 10.497], [0.004, 3.626, 10.506], [1.525, 0.966, 12.63], [0.174, 9.294, 12.65], [-3.402, 9.443, 12.645], [-1.55, 6.216, 12.68], [3.296, 3.48, 12.678], [0.133, 3.452, 12.738], [-1.59, 11.766, 12.624], [1.597, 6.211, 12.756], [-1.574, 8.339, 14.51], [-5.518, 11.117, 15.257], [-1.158, 3.849, 15.348], [-3.211, 12.586, 14.935], [-0.739, 10.965, 15.16], [0.827, 7.044, 15.54], [-3.267, 9.761, 16.342], [1.018, 2.733, 16.463], [-1.693, 6.349, 16.454], [-2.039, 13.092, 17.581], [2.154, 5.722, 17.647], [0.103, 9.513, 17.361], [2.145, 3.266, 19.137], [-0.074, 7.103, 18.826], [-2.16, 10.556, 18.881], [-0.259, 2.006, 18.944], [-2.255, 5.422, 19.121], [-4.5, 9.174, 18.973], [-4.43, 11.627, 20.391], [-0.001, 4.527, 20.432], [-2.278, 8.046, 20.292], [3.374, 4.039, 21.578], [1.158, 7.56, 21.496], [-0.982, 11.239, 21.437], [1.079, 5.186, 23.035], [-1.059, 8.677, 22.753], [-3.184, 12.406, 22.759], [-1.269, 3.779, 22.884], [-3.457, 7.367, 22.811], [-5.538, 10.981, 23.126]]}}], "notes_on_the_results": {"notes": ["the search could add or remove atoms at the chemical potentials given, as if from a reservoir, and the interface energy includes what that gained; had the two crystals been their only source, with pure elements left over or the alloy's proportions shifted, the same cells would give 1.91 J/m², or less if those elements reacted in turn"]}, "run_times": ["structure search with the learned potential PET-MAD, 2 runs (171 to 194 atoms): 683 to 717 s each on 16 vCPUs (Intel Xeon).", "r²SCAN relaxation in our DFT code, 2 runs (171 to 194 atoms): 530 to 1,410 s each on 16 vCPUs (Intel Xeon).", "r²SCAN single point in our DFT code (171 atoms): 1,190 s on 16 vCPUs (Intel Xeon).", "r²SCAN single point in our DFT code (194 atoms): 218 s on 16 vCPUs (AMD EPYC)."]}